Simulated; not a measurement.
{"title": "The residual resistivity of Ta (bcc) with O between the sites, 12.0 for each 100 of all its sites", "composition, at.%": {"Ta": 89.3, "O": 10.7}, "the perfect crystal": "Ta (bcc), Im-3m (229)", "series": ["The residual resistivity of Ta (bcc) with O between the sites", "The residual resistivity of Ta (bcc) with defects, about 12 for each 100 of all the crystal's sites", "The residual resistivity of conductors with O between the sites, about 12 for each 100 of all the crystal's sites"], "method": "The Kubo–Greenwood formula, summed by our own script on the levels and velocities of plane-wave PAW DFT in VASP 6.6.1, in r²SCAN, PBEsol and LDA, all on structures that PBEsol relaxed at 520 eV on 2×2×2 k-points. Each method has one self-consistent run on each cell, on 8 other inequivalent k-points, at 400 eV, with a Gaussian smearing of 0.1 eV and the PBE PAW datasets O and Ta. The runs have no spin, and no moments were tried. A periodic cell conducts perfectly by itself, so each one's conductivity, as a mean over directions, was summed with an added scattering rate η of 0.1 to 0.5 eV (a Lorentzian's half width), and fitted to 1/(ρ + aη) + cη. The result is the cells' mean ρ, and the extrapolation is our own. The atoms are at rest, so it leaves out phonons, as well as grain boundaries, surfaces, spin–orbit coupling and localisation beyond the cell.", "structures found by": "Three supercells of different shapes each had 200 Ta sites. In each, 24 O atoms were put at random, but at least 2.45 Å apart, on images of one place. That place is the lowest that the learned potential PET-MAD found for a lone one, by relaxing it from 3 holes and points between neighbours. Each cell was shaken and relaxed on PET-MAD, and PBEsol then relaxed its atoms and its cell. The disorder is frozen in, and wasn't annealed. We didn't calculate whether the crystal would hold so much, or would hold it in this form, so a real film may instead have other defects, clusters or a second phase.", "our tests": "We compared about 680 of our results with about 3 defects for each 100 sites, in PBEsol, with the dilute limit by another method and program, which they needn't match exactly. In hosts with ample carriers, about 530 defects with no spin gave a median of 0.99 times that limit, with four fifths between 0.78 and 1.22 times, and all between 0.3 and 2.5. Another 70 weak scatterers, whose limit is under 5 µΩ·cm, gave 0.8 to 2.3 times, and 34 that were run with spin 0.2 to 1.9. In semimetals and other hosts with few carriers, 46 gave 0.1 to 3.3 times. That leaves out the cases that we call unresolved and ten whose guests lay in another place, and no larger amount was compared. The functionals share these errors, so their spread is no bound on them.", "lab check": "This method narrowly passed its lab check on crystals. r²SCAN (or PBEsol, for three with moments) was off by a factor of 1.32 on average, where our limit for passing is 1.35, against the measured residual resistivities of 21 crystals with 2 to 26% of vacancies or solutes. It gave 0.6 to 1.3 times the measured value, but 3.5 times for one nitride whose perfect crystal is unstable. It put in the right order all ten pairs that differ only in amount, and whose measured values differ by over 20%. None had interstitials or exchanged atoms, and none was of NiAl, TiN, Ru, Mo, Rh or Ir.", "results": {"r²SCAN": {"the residual resistivity, in µΩ·cm": 67.3, "the same from each cell alone, µΩ·cm": [67.0, 71.7, 63.2], "the same from η of 0.2 to 0.6 eV, µΩ·cm": 68.4, "the same for the perfect crystal, which should give zero, µΩ·cm": 0.0, "states at the Fermi level, per eV and atom": 0.78, "the perfect crystal's states there": 1.2}, "PBEsol": {"the residual resistivity, in µΩ·cm": 64.4, "the same from each cell alone, µΩ·cm": [63.5, 68.4, 61.2], "the same from η of 0.2 to 0.6 eV, µΩ·cm": 65.4, "the same for the perfect crystal, which should give zero, µΩ·cm": 0.0, "states at the Fermi level, per eV and atom": 0.82, "the perfect crystal's states there": 1.3}, "LDA": {"the residual resistivity, in µΩ·cm": 63.3, "the same from each cell alone, µΩ·cm": [62.2, 67.1, 60.5], "the same from η of 0.2 to 0.6 eV, µΩ·cm": 64.3, "the same for the perfect crystal, which should give zero, µΩ·cm": 0.0, "states at the Fermi level, per eV and atom": 0.82, "the perfect crystal's states there": 1.3}}, "the methods' range, as % of their mean": 6, "the resistivity over the number of defects for each 100 of all the sites, µΩ·cm": {"r²SCAN": 5.6, "PBEsol": 5.4, "LDA": 5.3}, "each element's rough share of the states at the Fermi level within the atoms' spheres, in r²SCAN, %": {"Ta": 100, "O": 0}, "the relaxed cells, in PBEsol": {"density, g/cm³": 16.6, "the perfect crystal's density, g/cm³": 17.1, "swelling over the perfect crystal with as many sites, % by volume (unsure by 0.5 points or more)": 4.6, "a guest's mean number of host atoms within 1.25 times its distance from the second nearest": {"Ta": 5.8}, "the largest principal strain of any cell against the perfect crystal, at equal volumes, % (unsure by up to 2 points)": 1.4, "rms move of the atoms from their sites, Å": 0.2, "shortest and typical distance from an atom of the first element to the nearest of the second, Å": {"O–O": [2.37, 3.65], "O–Ta": [1.94, 2.02], "Ta–Ta": [2.58, 2.75]}}, "the first cell": {"vectors, Å": [[-3.365, -6.554, -13.281], [3.392, -13.125, 6.642], [-15.159, -1.618, 4.974]], "atoms, Å": [["O", 0.03, -18.02, -4.97], ["O", 1.76, -9.81, 3.17], ["O", -15.22, -9.87, -3.22], ["O", -11.67, -8.22, -6.7], ["O", -11.85, -9.86, 3.33], ["O", -11.42, -18.38, -0.01], ["O", -8.47, -6.51, 0.01], ["O", -9.99, -14.66, -2.08], ["O", -6.61, -14.75, 0.03], ["O", -11.74, -13.18, -3.44], ["O", -11.78, -4.88, -3.25], ["O", -10.09, -13.13, 1.58], ["O", 0.02, -14.82, 3.5], ["O", -0.05, -13.02, -1.66], ["O", -1.85, -14.71, 0.12], ["O", -13.38, -17.99, 3.44], ["O", -6.96, -8.14, 1.67], ["O", -5.07, -9.86, 3.46], ["O", -15.03, -8.07, -6.64], ["O", -3.09, -8.1, 1.6], ["O", -10.04, -14.72, -4.94], ["O", -6.68, -14.75, 8.18], ["O", -10.17, -8.09, 6.6], ["O", -1.75, -14.65, -6.69], ["Ta", -10.0, -19.66, -3.52], ["Ta", -8.3, -18.02, -5.08], ["Ta", -6.63, -16.37, -6.7], ["Ta", -6.58, -19.65, -3.41], ["Ta", -4.99, -18.01, -5.01], ["Ta", -3.33, -16.31, -6.68], ["Ta", -1.61, -14.8, -8.67], ["Ta", -2.0, -17.99, -4.98], ["Ta", -15.15, -14.67, -5.12], ["Ta", -13.53, -12.63, -6.67], ["Ta", -15.12, -18.04, -1.65], ["Ta", -13.5, -16.37, -3.41], ["Ta", -12.06, -14.67, -5.11], ["Ta", -10.03, -13.06, -6.64], ["Ta", -8.39, -11.47, -8.31], ["Ta", -6.72, -9.84, -9.97], ["Ta", -5.08, -8.16, -11.65], ["Ta", -13.15, -19.67, -0.01], ["Ta", -11.72, -17.99, -2.0], ["Ta", -9.97, -16.39, -3.41], ["Ta", -7.98, -14.75, -5.06], ["Ta", -6.64, -13.05, -6.7], ["Ta", -5.04, -11.44, -8.32], ["Ta", -3.42, -9.8, -10.02], ["Ta", -8.33, -18.08, -1.78], ["Ta", -6.61, -16.43, -3.33], ["Ta", -4.99, -14.72, -4.96], ["Ta", -3.32, -13.11, -6.67], ["Ta", -1.73, -11.46, -8.34], ["Ta", -4.95, -18.09, -1.68], ["Ta", -3.4, -16.39, -3.23], ["Ta", -1.71, -14.8, -4.69], ["Ta", 0.06, -16.45, -3.34], ["Ta", -16.82, -9.73, -6.66], ["Ta", -15.09, -8.18, -8.67], ["Ta", -15.26, -11.33, -4.96], ["Ta", -13.4, -9.76, -6.66], ["Ta", -11.7, -8.2, -8.72], ["Ta", -15.23, -14.8, -1.7], ["Ta", -13.81, -13.04, -3.38], ["Ta", -11.7, -11.48, -4.95], ["Ta", -10.09, -9.79, -6.66], ["Ta", -8.38, -8.22, -8.34], ["Ta", -6.76, -6.57, -9.95], ["Ta", -13.5, -16.37, -0.05], ["Ta", -12.07, -14.79, -1.82], ["Ta", -9.66, -13.03, -3.45], ["Ta", -8.28, -11.38, -5.05], ["Ta", -6.75, -9.8, -6.65], ["Ta", -5.11, -8.2, -8.29], ["Ta", -3.47, -6.53, -10.02], ["Ta", -11.81, -18.01, 1.94], ["Ta", -10.12, -16.51, -0.04], ["Ta", -8.0, -14.81, -1.61], ["Ta", -6.61, -13.04, -3.31], ["Ta", -5.04, -11.43, -4.98], ["Ta", -3.47, -9.88, -6.61], ["Ta", -2.1, -8.22, -8.27], ["Ta", -8.4, -18.08, 1.4], ["Ta", -6.58, -16.77, -0.01], ["Ta", -4.96, -14.72, -1.6], ["Ta", -3.39, -13.04, -3.29], ["Ta", -1.76, -11.45, -5.01], ["Ta", -3.29, -16.38, 0.08], ["Ta", -1.62, -14.71, -1.88], ["Ta", 0.02, -13.05, -3.7], ["Ta", 0.05, -16.44, 0.03], ["Ta", -15.05, -8.28, -4.65], ["Ta", -13.25, -6.6, -6.76], ["Ta", -15.25, -11.44, -1.69], ["Ta", -13.17, -9.89, -3.24], ["Ta", -11.7, -8.16, -4.67], ["Ta", -10.09, -6.62, -6.69], ["Ta", -13.47, -13.09, -0.1], ["Ta", -11.75, -11.57, -1.74], ["Ta", -10.02, -9.84, -3.29], ["Ta", -8.42, -8.16, -4.91], ["Ta", -6.77, -6.56, -6.61], ["Ta", -5.09, -4.9, -8.26], ["Ta", -13.57, -16.03, 3.34], ["Ta", -11.74, -14.76, 1.58], ["Ta", -10.04, -13.25, -0.41], ["Ta", -8.34, -11.38, -1.69], ["Ta", -6.72, -9.77, -3.29], ["Ta", -5.11, -8.19, -4.96], ["Ta", -3.49, -6.58, -6.59], ["Ta", -10.08, -16.37, 3.34], ["Ta", -8.4, -14.79, 1.6], ["Ta", -6.65, -12.73, 0.03], ["Ta", -4.97, -11.38, -1.62], ["Ta", -3.39, -9.81, -3.3], ["Ta", -1.76, -8.25, -4.98], ["Ta", -6.77, -16.44, 3.34], ["Ta", -5.06, -14.75, 1.71], ["Ta", -3.33, -13.09, 0.09], ["Ta", -1.67, -11.5, -1.66], ["Ta", -0.05, -9.89, -3.4], ["Ta", -1.62, -14.82, 2.1], ["Ta", -0.07, -13.16, 0.37], ["Ta", 1.65, -14.79, 1.79], ["Ta", -16.91, -6.87, -3.27], ["Ta", -15.18, -8.27, -1.59], ["Ta", -13.45, -6.52, -3.2], ["Ta", -13.52, -9.9, 0.0], ["Ta", -11.84, -8.23, -1.57], ["Ta", -10.15, -6.5, -3.21], ["Ta", -8.4, -4.97, -4.9], ["Ta", -13.5, -13.1, 3.3], ["Ta", -11.78, -11.53, 1.63], ["Ta", -10.19, -9.91, -0.03], ["Ta", -8.48, -8.14, -1.59], ["Ta", -6.76, -6.57, -3.25], ["Ta", -5.11, -4.97, -4.95], ["Ta", -11.85, -14.77, 5.03], ["Ta", -10.12, -13.18, 3.6], ["Ta", -8.51, -11.56, 1.63], ["Ta", -6.77, -9.8, 0.04], ["Ta", -5.01, -8.23, -1.62], ["Ta", -3.39, -6.62, -3.29], ["Ta", -1.71, -5.02, -4.98], ["Ta", -10.26, -16.38, 6.7], ["Ta", -8.4, -14.8, 5.0], ["Ta", -6.73, -13.12, 3.33], ["Ta", -5.03, -11.39, 1.73], ["Ta", -3.28, -9.83, 0.04], ["Ta", -1.66, -8.24, -1.68], ["Ta", -5.01, -14.77, 4.95], ["Ta", -3.38, -13.09, 3.38], ["Ta", -1.7, -11.47, 1.68], ["Ta", 0.02, -9.94, -0.02], ["Ta", -1.63, -14.8, 5.07], ["Ta", 0.03, -12.8, 3.4], ["Ta", -13.42, -13.06, 6.67], ["Ta", -15.25, -4.91, -1.58], ["Ta", -15.23, -8.2, 1.62], ["Ta", -13.59, -6.58, 0.11], ["Ta", -11.93, -4.84, -1.27], ["Ta", -13.86, -9.87, 3.29], ["Ta", -11.92, -8.29, 1.75], ["Ta", -10.52, -6.53, 0.07], ["Ta", -8.46, -4.96, -1.58], ["Ta", -6.79, -3.32, -3.25], ["Ta", -11.81, -11.48, 4.9], ["Ta", -9.86, -9.9, 3.37], ["Ta", -8.94, -8.12, 1.6], ["Ta", -6.43, -6.6, 0.08], ["Ta", -5.04, -4.98, -1.61], ["Ta", -3.35, -3.7, -3.25], ["Ta", -11.8, -14.75, 8.35], ["Ta", -10.08, -13.15, 6.56], ["Ta", -8.31, -11.53, 4.99], ["Ta", -7.09, -9.72, 3.27], ["Ta", -5.0, -8.27, 1.83], ["Ta", -3.31, -6.58, 0.04], ["Ta", -1.66, -4.97, -1.6], ["Ta", -8.72, -14.77, 8.28], ["Ta", -6.66, -13.15, 6.61], ["Ta", -5.05, -11.41, 4.95], ["Ta", -3.05, -9.72, 3.29], ["Ta", -1.14, -8.12, 1.59], ["Ta", 0.09, -6.45, -0.05], ["Ta", -3.31, -13.1, 6.58], ["Ta", -1.72, -11.45, 5.04], ["Ta", -0.23, -9.85, 3.36], ["Ta", 0.0, -13.09, 6.63], ["Ta", 1.73, -11.42, 5.01], ["Ta", -15.25, -4.93, 1.7], ["Ta", -13.53, -6.51, 3.33], ["Ta", -11.93, -4.86, 1.72], ["Ta", -10.1, -3.23, 0.02], ["Ta", -13.39, -9.84, 6.58], ["Ta", -11.78, -8.16, 4.95], ["Ta", -10.2, -6.45, 3.38], ["Ta", -8.44, -4.94, 1.62], ["Ta", -6.66, -3.36, -0.04], ["Ta", -11.41, -11.54, 8.28], ["Ta", -10.06, -10.12, 6.53], ["Ta", -8.49, -8.09, 5.06], ["Ta", -6.79, -6.54, 3.36], ["Ta", -4.96, -4.95, 1.71], ["Ta", -3.32, -3.33, 0.03], ["Ta", -1.74, -1.63, -1.62], ["Ta", -10.09, -13.12, 9.97], ["Ta", -8.34, -11.49, 8.25], ["Ta", -6.71, -9.77, 6.66], ["Ta", -5.04, -8.16, 4.97], ["Ta", -3.26, -6.52, 3.34], ["Ta", -1.61, -4.88, 1.65], ["Ta", -0.01, -3.22, 0.03], ["Ta", -1.61, -8.08, 5.01], ["Ta", 0.1, -6.46, 3.3], ["Ta", -13.6, -3.26, 3.34], ["Ta", -13.46, -6.43, 6.59], ["Ta", -11.85, -4.8, 4.95], ["Ta", -10.08, -3.25, 3.16], ["Ta", -8.04, -1.67, 1.57], ["Ta", -8.37, -4.84, 4.93], ["Ta", -6.63, -3.35, 3.27], ["Ta", -5.02, -1.66, 1.59], ["Ta", 0.0, -19.63, -6.6]]}, "run_times": ["relaxations with the learned potential PET-MAD, and not DFT, 5 runs (55 to 224 atoms): 25 to 104 s each on 4 vCPUs (AMD EPYC).", "PBEsol relaxation, in VASP, 8 runs (200 to 224 atoms): 633 to 7,152 s each on 32 vCPUs (AMD EPYC, Intel Xeon).", "r²SCAN single point with optical matrix elements, in VASP, 6 runs (200 to 224 atoms): 2,791 to 6,505 s each on 32 vCPUs (AMD EPYC).", "PBEsol single point with optical matrix elements, in VASP, 6 runs (200 to 224 atoms): 971 to 3,048 s each on 32 vCPUs (AMD EPYC).", "LDA single point with optical matrix elements, in VASP, 6 runs (200 to 224 atoms): 1,399 to 2,967 s each on 32 vCPUs (AMD EPYC, Intel Xeon)."]}